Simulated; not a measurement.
{"formula": "RuSe2", "space_group": "Pa-3", "property": "relaxed structure and ground state", "method": {"name": "RPBE", "program": "dft", "in_general": "The crystal is relaxed with density functional theory in a plane-wave PAW code, using RPBE, a GGA functional, with spin. DFT starts from a learned potential's guess (PET-MAD or PET-OMat) where that lies near the starting structure, and from the starting structure too where the guess goes far. A few collinear magnetic orders are tried wherever a moment survives, and the relaxation keeps the starting symmetry unless such an order lowers it. All this is at 0 K, for perfectly ordered crystals, without zero-point energy, spin–orbit coupling, a Hubbard U or long-range dispersion forces."}, "structure": {"cell": {"a": 6.037}, "sites": [["Ru", "4a", 0, 0, 0], ["Se", "8c", 0.3794, 0.3794, 0.3794]], "relaxed_in": "RPBE", "starting_structure": "a measured one from the Crystallography Open Database", "before_relaxation": {"space_group": "Pa-3", "cell": {"a": 5.934}, "sites": [["Ru", "4a", 0, 0, 0], ["Se", "8c", 0.3807, 0.3807, 0.3807]]}}, "values": {"volume_Å3_per_atom": 18.34, "density_g_per_cm3": 7.82, "formation_energy_eV_per_atom": -0.3, "band_gap_eV": 0.32, "least_direct_gap_eV": 0.65, "magnetic_order": "none"}, "measured": ["Measured at an unlisted temperature: a = 5.934 Å (Lutz et al., Acta Crystallographica C, 1990; COD 9014395). The relaxed volume is 5.3% larger. In the measured cell, the relaxed fractional coordinates put every atom within 0.02 Å of its measured place."], "notes_on_the_results": {"notes": ["Relaxed RuSe₂: space group Pa-3, 12 atoms in the primitive cell, 18.34 Å³ per atom, 7.82 g/cm³", "Neighbours: Ru has 6 Se at 2.51 Å [RuSe₆ octahedron, angles 85 to 95°]. Se has 3 Ru at 2.51 Å and 1 Se at 2.52 Å.", "Formation energy: −0.300 eV per atom, from hcp Ru (space group P6_3/mmc) and trigonal Se (space group P3_121).", "Magnetism: no moments survive from a start with parallel spins.", "Band gap (RPBE): 0.32 eV, indirect, from a point near k = (0.4, 0, 0) to Γ. The least direct gap is 0.65 eV, at Γ. Here k is in the reciprocal axes of the conventional cell."]}, "run_times": {"this_calculation": ["RPBE single point, 5 runs (12 atoms): from 4 s (54 k-points, light settings) to 8 s (54 k-points, spin-polarised) on 4 vCPUs, summing to 32 s.", "RPBE relaxation (12 atoms, 5×5×5 k-mesh, 5 steps): 7 s on 4 vCPUs (AMD EPYC).", "RPBE single point with band energies, 2 runs (12 atoms, 5×5×5 k-mesh): 4 s (bands at 12 k-points) and 11 s (bands at 48 k-points) on 4 vCPUs.", "Together these used 3.6 vCPU-minutes."]}}